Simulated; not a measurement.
{"material": "amorphous As₃₇Ge₂₈Se₃₅", "family": "selector and phase-change alloys", "design": {"base": "Se", "second": "Ge", "second_percent": 28, "third": "As", "third_percent": 37, "fourth": null, "fourth_percent": 0}, "nominal_atomic_percent": {"As": 37.0, "Ge": 28.0, "Se": 35.0}, "method": "A learned potential (a NEP) cooled 6 melts of about 100 atoms (starting temperature 1200 K) at 0.7 K/ps, under 0.3 GPa, and another, PET-MAD, annealed them. r²SCAN+rVV10 then relaxed each glass's atoms and volume at 0 K. The melts were cooled under a load, which was chosen to bring six trial glasses near their measured densities. So fast a quench leaves more disorder than a real glass has, and the composition may really crystallise or unmix. VASP then calculated the cells in r²SCAN+rVV10 at one k-point, without spin. A cell counts as relaxed if no force is over 0.15 eV/Å. A learned potential proposes how the ions follow a strain or a field, and directions in which it slides are pinned. That can leave one cell's modulus a fifth too high. The moduli are Voigt's averages, an upper bound. Neighbours are counted within 0.4 Å of the sum of their covalent radii but not across four-membered rings, and their means are over the atoms. The mean bond length averages each kind of bond's median. The formation energy is from the elements' crystals and molecules, whose runs had their own cutoff and k-meshes, with no correction. The electrons' responses are plain r²SCAN's. The spectrum is of independent electrons on a finer mesh, with the empty bands raised by HSE06's shift. Tauc's line is fitted where α is 100,000 to 400,000 per cm. The index is at 1550 nm, from that spectrum alone. The index leaves out the defects' absorption, below the Tauc gap or under 0.25 eV in r²SCAN. A nearly gapless cell's index can be a fifth from the others'.", "check_against_measurements": {"summary": "Against measurements on chalcogenide films and glasses, this method's mean error, and its root-mean-square error in a change, were: density 3% low and 4% (32 cases, and 1 with no value); Young's modulus 14% low and 20% (32 cases); index 7% high and 11% (18 cases); dielectric constant κ 4% high and 24% (8 cases, and 2 with no value); Tauc gap 22% low and 29% (27 cases). Over amorphous materials of all sorts, they were 1% high and 2% for 50 bond lengths, and 1% high and 13% for 53 coordination numbers. Between like materials the Tauc gap did no better than predicting no change. There were too few cases to judge dielectric constant κ. No formation energy or thermal conductivity was compared.", "properties": {"density": {"bar": "met", "least_change_taken_as_resolved": "10%"}, "Young's modulus": {"bar": "missed, with an error in a change of 20%, against a bar of 13% and 44% for predicting no change", "least_change_taken_as_resolved": "22%"}, "refractive index": {"bar": "missed, with an error in a change of 11%, against a bar of 3.5% and 22% for predicting no change", "least_change_taken_as_resolved": "13%"}, "mean bond length": {"bar": "missed, with an error in a change of 2.7% among films, against a bar of 2% and 22% for predicting no change", "least_change_taken_as_resolved": "4%"}, "mean coordination number": {"bar": "missed, with an error in a change of 13% (15% among films), against a bar of 10% and 69% for predicting no change", "least_change_taken_as_resolved": "17%"}}, "failed": {"Tauc gap, between like materials": "an error in a change of 29%, against a bar of 9% and 24% for predicting no change"}}, "remarks": ["Tauc's line is fitted to the cells' mean r²SCAN spectrum of independent electrons, raised by that much, where α is 100,000 to 400,000 cm⁻¹."], "caution": "Some of these results are doubtful; see the notes after them.", "density_g_per_cm3": {"mean": 4.685, "standard_error": 0.019, "cells": 6}, "youngs_modulus_gpa": {"mean": 27.941, "standard_error": 1.114, "cells": 6}, "refractive_index": {"mean": 3.39, "standard_error": 0.049, "cells": 4}, "static_dielectric_constant": {"mean": 14.496, "standard_error": 0.522, "cells": 4}, "tauc_gap_ev": {"mean": 1.009, "standard_error": 0.047, "cells": 4}, "mean_coordination": {"mean": 2.933, "standard_error": 0.006, "cells": 6}, "mean_bond_length_angstrom": {"mean": 2.45, "standard_error": 0.002, "cells": 6}, "formation_energy_ev_per_atom": {"mean": -0.042, "standard_error": 0.002, "cells": 6}, "reuss_lower_bound_on_youngs_modulus_gpa": 25.686, "neighbours": {"As": {"As": {"number": 1.757, "median_distance_angstrom": 2.49}, "Ge": {"number": 0.937, "median_distance_angstrom": 2.486}, "Se": {"number": 0.356, "median_distance_angstrom": 2.423}}, "Ge": {"As": {"number": 1.238, "median_distance_angstrom": 2.486}, "Ge": {"number": 0.333, "median_distance_angstrom": 2.517}, "Se": {"number": 2.202, "median_distance_angstrom": 2.409}}, "Se": {"As": {"number": 0.376, "median_distance_angstrom": 2.423}, "Ge": {"number": 1.762, "median_distance_angstrom": 2.409}}}, "spectrum": {"note": "Near and below the gap it includes the defect states that so fast a quench leaves.", "photon_energy_ev": [0.5, 1.0, 1.5, 2.0, 2.5, 3.0, 3.5, 4.0], "epsilon_2": [0.201, 0.709, 2.919, 5.515, 8.181, 9.841, 10.809, 11.735]}, "notes_on_the_results": {"remarks": ["Cell 2's response to a field is kept, but is doubtful. Its gap in r²SCAN is under 0.25 eV on the spectrum's finer mesh, and defect levels often inflate such a cell's ε∞, which here is 11.1.", "Where a cell's gap on that mesh is over 0.25 eV, ε∞ is 10.1, 9.6, 10.4.", "HSE06's highest filled and lowest empty levels at Γ, which may be a defect's, lie 1.01, 0.79, 1.28, 0.87 eV apart in the cells. It puts the six levels on each side of the gap 0.39 eV further apart, on average, than r²SCAN does.", "The cells' own indices are 3.383, 3.515, 3.276, 3.383, and those cells' mean density is 4.679 g/cm³."]}, "run_times": ["melt and quench on a learned NEP in LAMMPS, and an anneal on PET-MAD-S 1.6, 6 runs (97 to 103 atoms): 1,687 to 1,845 s each on 4 vCPUs (AMD EPYC).", "r²SCAN+rVV10 relaxation in VASP, 6 runs (97 to 103 atoms): 539 to 2,002 s each on 16 vCPUs (AMD EPYC, Intel Xeon).", "r²SCAN response to a field in VASP, 4 runs (97 to 103 atoms): 1,143 to 4,625 s each on 16 vCPUs (AMD EPYC, Intel Xeon).", "r²SCAN+rVV10 force constants in VASP, 4 runs (97 to 103 atoms): 400 to 812 s each on 16 vCPUs (AMD EPYC).", "r²SCAN+rVV10 elastic constants in VASP, 6 runs (97 to 103 atoms): 691 to 1,659 s each on 16 vCPUs (AMD EPYC, Intel Xeon).", "HSE06 levels in VASP, 4 runs (97 to 103 atoms): 132 to 413 s each on 16 vCPUs (AMD EPYC, Intel Xeon).", "r²SCAN optical spectrum in VASP, 4 runs (97 to 103 atoms): 588 to 1,011 s each on 16 vCPUs (AMD EPYC)."]}